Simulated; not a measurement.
{"material": "amorphous Nb₀.₉Sc₀.₁O₂.₄ on GaN", "family": "amorphous insulators on GaN and silicon carbide", "design": {"channel": "GaN", "host": "Nb", "guest": "Sc", "share": 0.1, "nitrogen": 0}, "what": "one cell of amorphous Nb₀.₉Sc₀.₁O₂.₄", "formula": "Nb27Sc3O72", "method": "Quenched from the melt with the learned potential PET-MAD, which also gave the vibrations, and relaxed with its cell in r²SCAN (our DFT code). The gap with vibrations is from one snapshot, so its difference from the gap at rest is noisy. A gap is at Γ. It passes over one filled level for every 20 anions, and up to as many empty ones that are spread over fewer than ten atoms. Our DFT code is version 0.2.0, and VASP is version 6.6.1, in our patched build r10. PET-MAD gives forces in two ways, as the gradient of its energy and by a quicker direct prediction, which needn't agree with it. This cell was quenched with the gradient, and the glasses in the method's own check against measurements with the direct forces. The optical permittivity is from r²SCAN in VASP.", "check_against_measurements": {"summary": "Barriers for holes were compared with 18 photoemission values from three groups, mostly of simple oxides on GaN. A change of insulator within one group's values was 0.63 eV off, against 1.03 eV for predicting no change, but among the metal oxides alone it was hardly better than predicting no change. Barriers for electrons failed the same check (1.6 eV off, no better than no change), and oxynitrides, the interface's own dipole and the other properties are unchecked.", "properties": {"barrier for holes": {"bar": "missed, with an error in a change of 0.63 eV, where 0.5 was allowed and predicting no change gives 1.03", "least_change_taken_as_resolved": "0.65 eV"}}, "failed": {"barrier for electrons": "an error in a change of 1.63 eV, against a bar of 0.50 and 1.60 for predicting no change"}}, "known_limit": "Against 12 measured cases on GaN and SiC, ten of this method's conduction edges were within about 0.8 eV, as often high as low. MgO's was about 3 eV too low, and that of an oxide of Al and Ti 1.5 eV too high. So a change in the barrier for electrons between insulators was no better than predicting none.", "caveats": ["By our own rule, a cell is partly crystallised if its cations' strongest Bragg peak is over half a perfect crystal's. Glassy ones have 0.15 to 0.4 of it, and some lie between.", "The hybrid's gaps of these glasses can miss those of real films by about 2 eV either way. Silica's is 9.9 eV against a measured 8.9 (Afanas'ev and Stesmans, 2000), and MgO's barriers on GaN are 2.3 eV for holes and 0.1 for electrons, against a measured 1.2 and 2.8 (Supardan and colleagues, 2019)."], "quench_ps": 14.4, "partly_crystallised": false, "density_g_cm3": 3.935, "optical_permittivity_zz": 4.204, "gap_ev": {"r2scan": 3.641, "hse06": 4.647, "dielectric_dependent_pbe0": 5.302, "dielectric_dependent_pbe0_with_vibrations": 4.984}, "cations": {"Nb": {"anions_around": 5.148, "median_bond_angstrom": 1.931}, "Sc": {"anions_around": 5.667, "median_bond_angstrom": 2.082}}, "largest_force_left_ev_angstrom": 0.029, "structure_from_learned_potential": {"lattice_angstrom": [[11.818, 0.0, 0.0], [0.0, 11.818, 0.0], [0.0, 0.0, 11.818]], "sites_fractional": [["O", 0.0626, 0.7361, 0.1362], ["O", 0.3316, 0.1097, 0.3026], ["O", 0.7834, 0.2411, 0.6456], ["O", 0.3081, 0.2422, 0.6701], ["Nb", 0.8671, 0.815, 0.4375], ["Sc", 0.3088, 0.7292, 0.8262], ["O", 0.8667, 0.1398, 0.4548], ["Nb", 0.0716, 0.8844, 0.1853], ["O", 0.588, 0.0159, 0.7633], ["O", 0.7692, 0.905, 0.8282], ["Nb", 0.1297, 0.4935, 0.9642], ["O", 0.4855, 0.4601, 0.6911], ["O", 0.0161, 0.5648, 0.867], ["O", 0.6494, 0.0883, 0.5281], ["O", 0.5304, 0.7026, 0.2391], ["Nb", 0.2092, 0.13, 0.6125], ["Nb", 0.6423, 0.9953, 0.9146], ["Nb", 0.8968, 0.9028, 0.7433], ["O", 0.9605, 0.8562, 0.3124], ["Nb", 0.1637, 0.9884, 0.8926], ["O", 0.0299, 0.5266, 0.6143], ["O", 0.9121, 0.2494, 0.1351], ["O", 0.3153, 0.6344, 0.4773], ["Nb", 0.3564, 0.5718, 0.0767], ["O", 0.2728, 0.3506, 0.3019], ["O", 0.9228, 0.3741, 0.4816], ["O", 0.083, 0.188, 0.5375], ["O", 0.6426, 0.8767, 0.1826], ["O", 0.7388, 0.1468, 0.8391], ["O", 0.195, 0.9049, 0.2743], ["O", 0.711, 0.2752, 0.3632], ["O", 0.1759, 0.6924, 0.7288], ["O", 0.4517, 0.8903, 0.4282], ["Nb", 0.655, 0.1448, 0.687], ["O", 0.4048, 0.9209, 0.2115], ["O", 0.8441, 0.768, 0.126], ["O", 0.1063, 0.151, 0.2572], ["O", 0.2322, 0.6201, 0.9572], ["O", 0.986, 0.2751, 0.7191], ["O", 0.9944, 0.1343, 0.9374], ["O", 0.3227, 0.5731, 0.2312], ["Nb", 0.2896, 0.5068, 0.3799], ["Nb", 0.3227, 0.9586, 0.3706], ["Nb", 0.2497, 0.2194, 0.2246], ["O", 0.531, 0.3445, 0.2284], ["O", 0.9468, 0.003, 0.1583], ["O", 0.4836, 0.5155, 0.3785], ["Sc", 0.9852, 0.5309, 0.4491], ["O", 0.3191, 0.4124, 0.5155], ["Nb", 0.7937, 0.9138, 0.1662], ["Nb", 0.723, 0.118, 0.3915], ["O", 0.5513, 0.886, 0.9818], ["O", 0.3932, 0.731, 0.0542], ["O", 0.6675, 0.3028, 0.0658], ["O", 0.5655, 0.1131, 0.9971], ["O", 0.5382, 0.2382, 0.6965], ["O", 0.3832, 0.7874, 0.6805], ["O", 0.1271, 0.9724, 0.0561], ["Nb", 0.757, 0.4068, 0.9925], ["Nb", 0.5454, 0.2054, 0.1283], ["O", 0.4295, 0.6112, 0.8486], ["O", 0.4172, 0.3498, 0.8833], ["O", 0.1376, 0.5214, 0.3825], ["Nb", 0.3805, 0.7698, 0.5298], ["O", 0.2662, 0.4369, 0.0529], ["O", 0.866, 0.3363, 0.9096], ["O", 0.2475, 0.1183, 0.903], ["O", 0.1607, 0.2377, 0.0798], ["Nb", 0.0345, 0.6323, 0.7246], ["O", 0.9205, 0.5867, 0.2886], ["O", 0.9396, 0.6924, 0.4889], ["O", 0.02, 0.909, 0.8424], ["O", 0.1642, 0.0285, 0.7181], ["O", 0.9195, 0.7405, 0.7183], ["O", 0.0326, 0.5065, 0.0914], ["O", 0.5194, 0.3111, 0.4858], ["Nb", 0.4232, 0.3427, 0.6094], ["O", 0.1543, 0.3679, 0.8795], ["O", 0.2522, 0.8527, 0.4748], ["Nb", 0.5978, 0.6498, 0.372], ["O", 0.382, 0.2187, 0.1079], ["Nb", 0.591, 0.3888, 0.3623], ["O", 0.8077, 0.5335, 0.0748], ["O", 0.7293, 0.751, 0.3849], ["O", 0.5344, 0.6989, 0.5043], ["O", 0.6034, 0.1225, 0.2435], ["O", 0.8618, 0.8999, 0.57], ["Nb", 0.4948, 0.8286, 0.1331], ["Nb", 0.9309, 0.6224, 0.1452], ["Sc", 0.2796, 0.2744, 0.956], ["Nb", 0.5009, 0.4759, 0.8587], ["O", 0.7742, 0.9829, 0.3201], ["Nb", 0.0183, 0.1521, 0.1128], ["O", 0.4907, 0.507, 0.0352], ["O", 0.6935, 0.5162, 0.3654], ["O", 0.2691, 0.8795, 0.8879], ["O", 0.9105, 0.0653, 0.7171], ["O", 0.2954, 0.0611, 0.5048], ["Nb", 0.9291, 0.2465, 0.5623], ["O", 0.664, 0.4649, 0.8784], ["Nb", 0.9011, 0.1919, 0.8228], ["O", 0.7616, 0.9912, 0.0338]]}, "structure_after_r2scan": {"lattice_angstrom": [[11.747, -0.372, -0.076], [-0.372, 12.015, -0.03], [-0.076, -0.03, 11.358]], "sites_fractional": [["O", 0.0916, 0.7319, 0.141], ["O", 0.3497, 0.1105, 0.2799], ["O", 0.7847, 0.2348, 0.6404], ["O", 0.297, 0.2269, 0.6758], ["Nb", 0.8911, 0.793, 0.4515], ["Sc", 0.3047, 0.7342, 0.8259], ["O", 0.8552, 0.1261, 0.4399], ["Nb", 0.0697, 0.8808, 0.1838], ["O", 0.5713, 0.0179, 0.7553], ["O", 0.7491, 0.9042, 0.8348], ["Nb", 0.1157, 0.4912, 0.9557], ["O", 0.5182, 0.4735, 0.6733], ["O", 0.01, 0.5717, 0.8661], ["O", 0.631, 0.0858, 0.5224], ["O", 0.5298, 0.7026, 0.2612], ["Nb", 0.201, 0.117, 0.6037], ["Nb", 0.631, 0.0005, 0.9101], ["Nb", 0.8821, 0.8978, 0.753], ["O", 0.9823, 0.8586, 0.3366], ["Nb", 0.1626, 0.9842, 0.8884], ["O", 0.0102, 0.5084, 0.6285], ["O", 0.9174, 0.2443, 0.1558], ["O", 0.3279, 0.6375, 0.4836], ["Nb", 0.3506, 0.5589, 0.0768], ["O", 0.2878, 0.3477, 0.3157], ["O", 0.9325, 0.3587, 0.4605], ["O", 0.0763, 0.1728, 0.5257], ["O", 0.6687, 0.8108, 0.1347], ["O", 0.7312, 0.1448, 0.8391], ["O", 0.2008, 0.9221, 0.2614], ["O", 0.7013, 0.2717, 0.3868], ["O", 0.1628, 0.6981, 0.7257], ["O", 0.4668, 0.9109, 0.4435], ["Nb", 0.6448, 0.1494, 0.6848], ["O", 0.4301, 0.9123, 0.2162], ["O", 0.8925, 0.7877, 0.1277], ["O", 0.1174, 0.1553, 0.2687], ["O", 0.237, 0.6068, 0.9447], ["O", 0.9904, 0.2653, 0.7088], ["O", 0.9826, 0.143, 0.9444], ["O", 0.3287, 0.5636, 0.2373], ["Nb", 0.296, 0.5033, 0.3963], ["Nb", 0.3397, 0.9622, 0.3613], ["Nb", 0.2591, 0.2223, 0.2246], ["O", 0.5386, 0.3467, 0.238], ["O", 0.9481, 0.0021, 0.1719], ["O", 0.4859, 0.5124, 0.3973], ["Sc", 0.9883, 0.5212, 0.4541], ["O", 0.3127, 0.4198, 0.5467], ["Nb", 0.7929, 0.9134, 0.1593], ["Nb", 0.7044, 0.1135, 0.3817], ["O", 0.5372, 0.8913, 0.9802], ["O", 0.3941, 0.7196, 0.0539], ["O", 0.6608, 0.3207, 0.0524], ["O", 0.5566, 0.1184, 0.9912], ["O", 0.5406, 0.2465, 0.7135], ["O", 0.3778, 0.8082, 0.682], ["O", 0.1187, 0.9757, 0.0527], ["Nb", 0.7584, 0.4241, 0.9789], ["Nb", 0.5425, 0.218, 0.1186], ["O", 0.446, 0.6369, 0.8263], ["O", 0.3883, 0.3818, 0.8258], ["O", 0.1423, 0.5119, 0.3942], ["Nb", 0.3942, 0.7808, 0.5288], ["O", 0.2543, 0.4299, 0.0497], ["O", 0.8603, 0.3436, 0.901], ["O", 0.2417, 0.1204, 0.8941], ["O", 0.1648, 0.2313, 0.0776], ["Nb", 0.017, 0.6388, 0.7123], ["O", 0.9302, 0.6066, 0.3009], ["O", 0.9719, 0.6849, 0.5251], ["O", 0.0069, 0.9109, 0.8546], ["O", 0.1533, 0.009, 0.7069], ["O", 0.8977, 0.7374, 0.738], ["O", 0.0384, 0.5109, 0.0995], ["O", 0.4962, 0.3064, 0.4999], ["Nb", 0.4152, 0.3467, 0.6373], ["O", 0.1308, 0.362, 0.8759], ["O", 0.2666, 0.8404, 0.4478], ["Nb", 0.601, 0.6421, 0.3909], ["O", 0.3855, 0.2413, 0.089], ["Nb", 0.5897, 0.3831, 0.3847], ["O", 0.8192, 0.5452, 0.071], ["O", 0.7498, 0.7345, 0.3938], ["O", 0.5464, 0.711, 0.5201], ["O", 0.6003, 0.1318, 0.2373], ["O", 0.8699, 0.8896, 0.5741], ["Nb", 0.5036, 0.8125, 0.1314], ["Nb", 0.9479, 0.6328, 0.1483], ["Sc", 0.2682, 0.2812, 0.9376], ["Nb", 0.503, 0.5032, 0.8377], ["O", 0.7437, 0.9746, 0.3019], ["Nb", 0.0172, 0.1507, 0.1232], ["O", 0.481, 0.5021, 0.0196], ["O", 0.696, 0.511, 0.3958], ["O", 0.2647, 0.8784, 0.8928], ["O", 0.8984, 0.0593, 0.7248], ["O", 0.29, 0.0579, 0.4916], ["Nb", 0.9285, 0.2348, 0.5463], ["O", 0.6666, 0.4894, 0.8688], ["Nb", 0.8977, 0.1934, 0.8196], ["O", 0.7501, 0.0058, 0.042]]}, "run_times": ["r²SCAN and HSE06 on the channel's crystal in our DFT code (4 atoms): 11 s on 16 vCPUs (Intel Xeon).", "melt and quench of the insulator on the channel with PET-MAD, 10 runs (279 atoms): 1,166 to 1,823 s each on 16 vCPUs (AMD EPYC).", "r²SCAN relaxation of the stack in our DFT code, 10 runs (369 atoms): 502 to 1,402 s each on 16 vCPUs (AMD EPYC, Intel Xeon).", "melt, quench and vibrations of the glass with PET-MAD, on its energy's gradient, 6 runs (102 atoms): 2,711 to 4,503 s each on 4 vCPUs (AMD EPYC).", "r²SCAN relaxation of the glass in our DFT code, 6 runs (102 atoms): 198 to 515 s each on 16 vCPUs (AMD EPYC, Intel Xeon).", "levels of the glass in our DFT code, once with HSE06 and twice with dielectric-dependent PBE0, 6 runs (102 atoms): 291 to 435 s each on 16 vCPUs (AMD EPYC, Intel Xeon)."]}